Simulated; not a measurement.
{"title": "Selective deposition: Hf(NMe₂)₄ [tetrakis(dimethylamido)hafnium] on a layer of the inhibitor aniline on bare NiSi(010), in the setting Pnma, whose b is the shortest axis", "layer": {"each_molecule_binds_by": "aniline → C₆H₆N* + H*", "molecules_in_the_full_cell": 4, "molecules_per_nm2": 3.5, "note": "The layer is taken as given here, whether or not it would form and last at a process's temperature."}, "notation": "A star marks what is bound to the surface, and an inhibitor's group is written as its formula in square brackets.", "series": [{"series": "Selective deposition: Hf(NMe₂)₄ [tetrakis(dimethylamido)hafnium] on a layer of aniline on each surface", "what_changes": "the surface"}, {"series": "Selective deposition: each precursor on a layer of aniline on bare NiSi(010), in the setting Pnma, whose b is the shortest axis", "what_changes": "the precursor"}, {"series": "Selective deposition: Hf(NMe₂)₄ [tetrakis(dimethylamido)hafnium] on a layer of each inhibitor on bare NiSi(010), in the setting Pnma, whose b is the shortest axis", "what_changes": "the inhibitor"}], "method": {"slab": "The slab was cut from the bulk crystal, with 5 atomic layers. The lowest 2 are held at the bulk's places. Learned potentials proposed the layer's packing. For this record DFT relaxed all but the 32 held atoms of the slab's 136 (Ni₄₀Si₄₀C₂₄H₂₈N₄), in a periodic cell of 10.18 by 11.09 Å at 90° (1.13 nm²) that is 30 Å high. Those atoms and that height are the full layer's.", "dft": "Plane-wave PAW DFT, with a cutoff of 510 eV (around which the plane waves fade out), a 2×2 mesh of k-points shifted from Γ by 0.5 and 0.5 of a step, Gaussian smearing of 0.2 eV and a dipole correction. Each gas is one molecule in a box, at the same cutoff. Structures were converged on r²SCAN+rVV10's own forces, to 0.05 eV/Å, or at worst 0.1, unless a doubt says otherwise, by our optimiser, in which a learned potential only chooses the next point. Each energy is then a single point with a search for lower electronic states, magnetic ones included. The values in optB88-vdW and rev-vdW-DF2 are such single points on r²SCAN+rVV10's structures, and not those methods' own minima or saddles.", "search": "The structures were proposed by the potential PET-MAD (PET-MAD-S 1.6, learned from r²SCAN without spin), with D3(BJ) added. For binding, the whole precursor was dropped on the layer from up to 32 starts, and the lowest were briefly annealed with the layer. A reaction's own start counts as bound too, unless the potential's way in to it has a hump that would hinder it. A lower start behind such a hump is noted, or listed as a reaction if it binds by over 1.8 eV. Each search's energies count from the lowest, in DFT, of a few forms of the layer alone, among them any lower one that it had itself made. These reactions were searched, unless a note says otherwise: the sort that is fastest on the clean face and up to two others, at the roomiest places that the layer leaves, and the likeliest of a few sorts of attack on the inhibitor. For each, the precursor was lowered into the layer from up to 32 starts, held with its bonds half made, and annealed. The lowest structures were climbed to saddles, or scanned along those bonds. Where the top was low, the precursor was also drawn back out by stages, to look for a higher point on its way in. DFT then converged the best path's top and its products, but didn't follow the path between them. A saddle has a negative curvature in DFT along the reacting bonds, and may have soft unstable motions besides. Where none was reached, the top is a structure that springs held, without the springs' energy, which can lie above or below the true saddle. Where the way in has a top too, the values are for the one whose free energy at 500 K is estimated to be higher, and each rate takes whichever is higher by its own method and temperature. A second learned potential also annealed some of the best structures, and its structure is used where DFT found that clearly lower. A lower pose or path, or another reaction altogether, may exist.", "warnings": "The optimiser's points go through the program's interface for dynamics, which can warn of a trajectory's energy whenever the search jumps to an unrelated structure. A real change of electronic state at a given structure shows against its single point, and is then listed as a doubt.", "states": "All of these are r²SCAN+rVV10's, unless a key names another method. An atom's number is its place in the cell, and a bonded neighbour is any atom within about 1.3 times the sum of the covalent radii, which at a saddle can be a mere contact. Energies count from the surface before the step, with any arriving gas far away. Atoms' moments are Hirshfeld's. The dipole is the whole cell's, and is positive where its positive end is on top. The room above a site is the mean distance to the inhibitors' nearest heavy atom from points 1.5, 3 and 4.5 Å above it, each counted up to 6 Å. Positions are those of the precursor and the atoms that hold it, with the vacuum along +z.", "rates": "Rates are by transition-state theory, from each named method's energies on r²SCAN+rVV10's structures, with a value for each temperature. The spread is the range of the methods' logarithms. rev-vdW-DF2 and optB88-vdW are close kin, so their agreement shows little. Gases are ideal, with their translation, rigid rotation, symmetry number and spin. Estimated vibrations come from a rule of ours, which turns a gas's rigid motions into soft vibrations and is fitted to calculated ones, so their prefactors are only typical ones. On 919 calculated states, most of them outside that fit, it misses the free energy's thermal part by 12% on average (about 13-fold in a rate at 280 °C), and by far more with bulky ligands, so it's shifted to match a like calculated state where there is one. For a bulky precursor that is bonded or reacting on an insulator's layer, that shift instead comes from fits of ours to how tightly its structure is held, made on about 4,000 calculated states. With each face left out in turn, they miss those states' thermal part by 5% on average (about threefold in a rate at 250 °C). They're less sure in the most crowded states, and at a top that is no saddle. On a conductor's layer the same fits are used, and are less sure, since they were made on insulators. They're corrected there by half of their mean miss on the clean face, for that precursor or else for others. Every site is taken to cover 0.2 nm², to match the calculated one, to ignore its neighbours and to trap each molecule that strikes it while it's empty. Desorption follows from that by detailed balance. “At once” marks a constant over kT/h, about 10¹³ s⁻¹, where this theory fails and no spread is given. A reaction's rate is how fast an unreacted site is converted for good, if that were its only reaction. A product can fall back until its by-product leaves, or until a further step uses it up, which is assumed to take a second. Only the time that a site spends unreacted is counted, so a rate can exceed that step's. An H atom that splits off an arriving molecule on a metal is assumed not to return. The rate includes the wait for a molecule, so it can't exceed the collisions, and methods that all reach that limit may still differ on the barrier. Tunnelling, other conformers and a weakly bound molecule's free gliding are left out, so the spread isn't the whole error. These are single steps on an ideal face, and not rates of growth."}, "known_errors": ["This method's transition states missed our check against measurements: r²SCAN+rVV10 put 18 of 19, mostly of small molecules on silicon and metals, lower against the gas than experiments do, and was off by 0.38 eV on average (76% of their mean size, or 3.7 decades in a rate at 250 °C), and rev-vdW-DF2 by 0.30 eV (59%). A second check judged r²SCAN+rVV10's mean errors by pass marks that we fixed beforehand. Its measurements are mostly of small molecules, and its desorptions mostly of weakly bound ones, near 200 K. The 55 free-energy barriers to desorption from metals were 22% off, mostly too high, which passes, but is no better than guessing one value for all (rev-vdW-DF2 was 30% off, mostly too low, and misses). Without Au and Ag r²SCAN+rVV10's error is 32%, which would miss. The 31 on bare oxides and graphite were 18% off, which passes (rev-vdW-DF2 was 29% off, and misses). The 20 prefactors of desorption were 1.5 decades off, mostly too high, which only just passes, but is no better than guessing one value for all. The 16 free-energy barriers to a first reaction on metals were 26% off, mostly too low, which misses (rev-vdW-DF2 was 26% off, mostly too low, and misses). The 14 free-energy barriers to a layer's decomposition on metals were 51% off, mostly too high, which misses, and is no better than guessing one value for all (rev-vdW-DF2 was 50% off, and misses). The worst was four times too high, in a perfect layer that left its fragments no free site, and 3 more layers gave no value. The 10 chances that a precursor reacts at a collision were 4.2 decades off, too high in 8, which misses, and is no better than guessing one value for all (rev-vdW-DF2 was 4.0 decades off, too high in 8, and misses). About half of those references are our estimates from the dose that saturates a face, whereas the calculation is for its best site. The 12 chances that H₂ or CH₄ reacts at a collision with a metal were 1.6 decades off, too high in 12, which passes (rev-vdW-DF2 was 1.0 decades off, too high in 10, and passes). The 43 full layers' densities were 27% off, which misses. On metals the outcome was right for 42 of 43 molecules that react on heating, and 18 of 27 that leave whole, which misses. Another 5 of its slowest cases hadn't ended. No rate was checked for a precursor of Mo, Ru or Hf, on a native oxide, or for any precursor on a layer.", "The layer is one packing in a small periodic cell, on an ideal slab, and a missing molecule repeats in every cell. A real layer has a range of gaps, and boundaries and dirt, and can spread aside to make room. A co-reactant can also change it, as by hydrolysing a silane's remaining ligands. So these numbers don't say whether a real film grows. No barrier in a layer has been checked against a measurement.", "Forty cases on layers were searched again, from another seed and with twice the effort. In r²SCAN+rVV10, 76 bound states moved by 0.06 eV on average (5% of the binding), and three were lower by 0.2 to 0.9 eV. 126 reactions' tops moved by 0.15 eV (13% of their mean distance from the gas's level): 12 were lower by 0.2 to 1.3 eV, and 14 higher by 0.2 to 1.0. So the fastest rate at 250 °C moved over a hundredfold on 17 of 75 faces. Both searches share their potentials and their rules for sites, and can miss the same path.", "Outside the rates, energies are electronic ones, extrapolated to no smearing, with no zero-point, thermal or entropy terms and no spin–orbit coupling. They hold for this slab and coverage, and the slab's size wasn't varied for this case.", "These are calculated steps on ideal slabs, and no forecast of whether or where a film grows, even where the methods agree. A rule that we built on such steps called 22 of 50 published cases of selective deposition rightly (44%), where always saying “no selectivity” gets 25.", "The NiSi(010) slab isn't in its lowest form. The values here count from the slab as it was prepared, unless they say otherwise. We didn't test whether a state has taken a lower form."], "on_the_full_layer": {"the_layer_alone": {"room_above_the_roomiest_site_Å": 2.4, "work_function_eV": 3.87, "dipole_e_Å": 0.69}, "binding": {"value": {"quantity": "adsorption energy of the whole precursor, which is negative where it binds", "eV": {"r²SCAN+rVV10": -0.92, "optB88-vdW": -1.2, "rev-vdW-DF2": -0.84}, "agreement": "The slab's 3 methods with dispersion agree on the sign, and span 0.36 eV, or 39% of r²SCAN+rVV10's value."}, "held_by": "no bond or hydrogen bond, going by distances", "shortest_distances_Å": {"its H to an inhibitor's C": 2.67}, "height_of_its_Hf_above_the_undisturbed_layer's_highest_heavy_atom_Å": 2.2, "bader_charge_of_the_bound_molecule_e": -0.01}, "reactions": [{"sort": "scission of its Hf–NMe₂ bond", "equation": "Hf(NMe₂)₄ → Hf(NMe₂)₃* + NMe₂*"}, {"sort": "scission of one of its C–H bonds", "equation": "Hf(NMe₂)₄ → C₈H₂₃HfN₄* + H*, by C–H scission"}, {"sort": "an attack at the inhibitor's own N–H", "equation": "[C₆H₅N]H* + Hf(NMe₂)₄ → [C₆H₅N]Hf(NMe₂)₃* + HNMe₂"}], "rates": {"celsius": [150, 250, 350], "gas_pressure_Pa": 10, "log10_collisions_with_a_site_per_second": [4.1, 4.1, 4.0], "the_whole_molecule": {"vibrations": "estimated", "entropy_of_adsorption_J_per_mol_K_at_250_C_and_1_bar": -215, "desorption": {"log10_prefactor_per_second_at_250_C": 19.1, "arrhenius_activation_energy_eV_at_250_C": {"r²SCAN+rVV10": 0.81, "rev-vdW-DF2": 0.73, "optB88-vdW": 1.08}, "log10_rate_constant_per_second": {"r²SCAN+rVV10": [9.4, 11.3, 12.5], "rev-vdW-DF2": [10.4, 12.1, "at once"], "optB88-vdW": [6.2, 8.7, 10.3], "spread": [4.2, 3.4, null]}}, "log10_share_of_sites_taken_if_it_did_not_react": {"r²SCAN+rVV10": [-5.3, -7.2, -8.5], "rev-vdW-DF2": [-6.3, -8.0, -9.2], "optB88-vdW": [-2.0, -4.6, -6.3], "spread": [4.3, 3.4, 2.9]}}, "reactions": [{"equation": "Hf(NMe₂)₄ → Hf(NMe₂)₃* + NMe₂*"}, {"equation": "Hf(NMe₂)₄ → C₈H₂₃HfN₄* + H*, by C–H scission"}, {"equation": "[C₆H₅N]H* + Hf(NMe₂)₄ → [C₆H₅N]Hf(NMe₂)₃* + HNMe₂, where the inhibitor's group is in square brackets", "vibrations": "estimated", "over_its_transition_state_from_the_bound_molecule": {"log10_prefactor_per_second_at_250_C": 7.9, "log10_rate_constant_per_second": {"r²SCAN+rVV10": [-16.0, -11.4, -8.3], "rev-vdW-DF2": [-18.1, -13.1, -9.7], "optB88-vdW": [-17.4, -12.5, -9.2], "spread": [2.1, 1.7, 1.4]}}, "log10_rate_per_site_per_second_if_it_were_the_only_reaction": {"r²SCAN+rVV10": [-21.3, -18.6, -16.8], "rev-vdW-DF2": [-24.4, -21.1, -18.9], "optB88-vdW": [-19.4, -17.1, -15.5], "spread": [5.0, 4.0, 3.4]}}]}}, "on_the_layer_with_one_molecule_missing": {"the_layer_alone": {"room_above_the_roomiest_site_Å": 3.5, "work_function_eV": 3.92, "dipole_e_Å": 0.65}, "binding": {"value": {"quantity": "adsorption energy of the whole precursor, which is negative where it binds", "eV": {"r²SCAN+rVV10": -1.17, "optB88-vdW": -1.44, "rev-vdW-DF2": -1.05}, "agreement": "The slab's 3 methods with dispersion agree on the sign, and span 0.39 eV, or 33% of r²SCAN+rVV10's value."}, "held_by": "no bond or hydrogen bond, going by distances", "shortest_distances_Å": {"its H to the face's Ni": 2.2}, "height_of_its_Hf_above_the_undisturbed_layer's_highest_heavy_atom_Å": 0.6, "bader_charge_of_the_bound_molecule_e": 0.04}, "reactions": [{"sort": "scission of its Hf–NMe₂ bond", "equation": "Hf(NMe₂)₄ → Hf(NMe₂)₃* + NMe₂*"}, {"sort": "scission of one of its C–H bonds", "equation": "Hf(NMe₂)₄ → C₈H₂₃HfN₄* + H*, by C–H scission"}, {"sort": "an attack at the inhibitor's own N–H", "equation": "[C₆H₅N]H* + Hf(NMe₂)₄ → [C₆H₅N]Hf(NMe₂)₃* + HNMe₂", "outcome": "DFT converged a saddle, which in the learned potential leads from the whole precursor to the products. On the way in between the inhibitors, the potential found no hump that lay above both its own top of the reaction and a level 1.1 eV under the gas.", "values": [{"quantity": "energy of the saddle, from the layer and the gas apart", "eV": {"r²SCAN+rVV10": 0.0, "optB88-vdW": -0.15, "rev-vdW-DF2": 0.22}, "agreement": "The slab's 3 methods with dispersion disagree on the sign, and span 0.37 eV."}, {"quantity": "barrier, from the bound precursor to the saddle", "eV": {"r²SCAN+rVV10": 1.17, "optB88-vdW": 1.29, "rev-vdW-DF2": 1.26}, "agreement": "The slab's 3 methods with dispersion span 0.12 eV, or 10% of r²SCAN+rVV10's value."}, {"quantity": "reaction energy with all the products on the surface, from the layer and the gas apart", "eV": {"r²SCAN+rVV10": -0.69, "optB88-vdW": -0.81, "rev-vdW-DF2": -0.4}, "agreement": "The slab's 3 methods with dispersion agree on the sign, and span 0.41 eV, or 59% of r²SCAN+rVV10's value."}, {"quantity": "reaction energy with its last product in the gas, from the layer and the gas apart", "eV": {"r²SCAN+rVV10": -0.3, "optB88-vdW": -0.42, "rev-vdW-DF2": -0.14}, "agreement": "The slab's 3 methods with dispersion agree on the sign, and span 0.28 eV, or 93% of r²SCAN+rVV10's value."}], "states": [{"state": "the reaction's top", "energy_eV": 0.0, "lengths_Å": {"H88–N125": 1.33, "Hf123–N81": 2.65, "N81–H88": 1.29, "Hf123–N125": 2.22}, "height_of_its_Hf_above_the_undisturbed_layer's_highest_heavy_atom_Å": -0.7, "bonded_neighbours_Å": {"N81": "H88 1.29, C82 1.43, Si76 1.79, Hf123 2.65", "H88": "N81 1.29, N125 1.33", "Hf123": "N152 2.03, N143 2.03, N134 2.03, N125 2.22, N81 2.65", "N125": "H88 1.33, C124 1.46, C126 1.47, Hf123 2.22"}, "bader_charges_e": {"N81": -1.61, "H88": 0.47, "Hf123": 2.43, "N125": -1.24}, "work_function_eV": 3.6, "dipole_e_Å": 0.85}, {"state": "the products on the surface", "energy_eV": -0.69, "lengths_Å": {"H88–N125": 1.02, "Hf123–N81": 2.25, "N81–H88": 2.45, "Hf123–N125": 2.45}, "height_of_its_Hf_above_the_undisturbed_layer's_highest_heavy_atom_Å": -1.1, "bonded_neighbours_Å": {"N81": "C82 1.44, Si76 1.75, Hf123 2.25", "H88": "N125 1.02", "Hf123": "N152 2.04, N143 2.05, N134 2.07, N81 2.25, N125 2.45, C82 2.85", "N125": "H88 1.02, C124 1.47, C126 1.48, Hf123 2.45"}, "bader_charges_e": {"N81": -1.66, "H88": 0.38, "Hf123": 2.46, "N125": -1.13}, "work_function_eV": 3.76, "dipole_e_Å": 0.75}, {"state": "the surface without what leaves", "energy_eV": -0.3, "lengths_Å": {"Hf123–N81": 2.11}, "height_of_its_Hf_above_the_undisturbed_layer's_highest_heavy_atom_Å": -1.4, "bonded_neighbours_Å": {"N81": "C82 1.43, Si76 1.75, Hf123 2.11", "Hf123": "N134 2.01, N143 2.01, N152 2.03, N81 2.11, C82 2.86, C135 2.86"}, "bader_charges_e": {"N81": -1.7, "Hf123": 2.4}, "work_function_eV": 3.71, "dipole_e_Å": 0.79}]}], "rates": {"celsius": [150, 250, 350], "gas_pressure_Pa": 10, "log10_collisions_with_a_site_per_second": [4.1, 4.1, 4.0], "the_whole_molecule": {"vibrations": "estimated", "entropy_of_adsorption_J_per_mol_K_at_250_C_and_1_bar": -215, "desorption": {"log10_prefactor_per_second_at_250_C": 19.1, "arrhenius_activation_energy_eV_at_250_C": {"r²SCAN+rVV10": 1.05, "rev-vdW-DF2": 0.93, "optB88-vdW": 1.33}, "log10_rate_constant_per_second": {"r²SCAN+rVV10": [6.5, 8.9, 10.6], "rev-vdW-DF2": [8.0, 10.1, 11.5], "optB88-vdW": [3.2, 6.3, 8.3], "spread": [4.8, 3.8, 3.2]}}, "log10_share_of_sites_taken_if_it_did_not_react": {"r²SCAN+rVV10": [-2.4, -4.9, -6.5], "rev-vdW-DF2": [-3.8, -6.0, -7.5], "optB88-vdW": [-0.1, -2.2, -4.3], "spread": [3.7, 3.8, 3.2]}}, "reactions": [{"equation": "Hf(NMe₂)₄ → Hf(NMe₂)₃* + NMe₂*"}, {"equation": "Hf(NMe₂)₄ → C₈H₂₃HfN₄* + H*, by C–H scission"}, {"equation": "[C₆H₅N]H* + Hf(NMe₂)₄ → [C₆H₅N]Hf(NMe₂)₃* + HNMe₂, where the inhibitor's group is in square brackets", "vibrations": "estimated", "over_its_transition_state_from_the_bound_molecule": {"log10_prefactor_per_second_at_250_C": 9.2, "log10_rate_constant_per_second": {"r²SCAN+rVV10": [-3.4, -1.0, 0.6], "rev-vdW-DF2": [-4.5, -1.9, -0.1], "optB88-vdW": [-4.8, -2.2, -0.3], "spread": [1.4, 1.2, 0.9]}}, "log10_rate_per_site_per_second_if_it_were_the_only_reaction": {"r²SCAN+rVV10": [-5.8, -5.8, -5.9], "rev-vdW-DF2": [-8.3, -7.9, -7.6], "optB88-vdW": [-4.9, -4.3, -4.6], "spread": [3.4, 3.6, 3.0]}}]}}, "notes_on_the_results": {"doubts": ["This five-layer slab takes a (1×2) distortion of up to 0.5 Å, which is calculated and not a measured one, and an adsorbate can change it."]}, "run_times": ["annealing of the layer with the learned potential PET-MAD and D3(BJ), 2 runs (122 to 136 atoms): 263 to 279 s each on 16 vCPUs (AMD EPYC).", "search for the precursor's poses on the layer with the learned potential PET-MAD and D3(BJ), 2 runs (159 to 173 atoms): 971 to 1,170 s each on 16 vCPUs (AMD EPYC, Intel Xeon).", "search for the precursor's reaction in the layer with the learned potential PET-MAD and D3(BJ), 6 runs (159 to 173 atoms): 2,478 to 3,526 s each on 16 vCPUs (AMD EPYC, Intel Xeon).", "r²SCAN+rVV10 relaxation of a molecule in the DFT code, with the learned potential PET-MAD choosing the steps (37 atoms): 169 s on 16 vCPUs (AMD EPYC).", "r²SCAN+rVV10 single point of a molecule in the DFT code, with a search for lower electronic states (37 atoms): 47 s on 16 vCPUs (AMD EPYC).", "r²SCAN+rVV10 relaxation, with the learned potential PET-MAD choosing the steps, 20 runs (122 to 173 atoms): 54 to 1,302 s each on 16 vCPUs (AMD EPYC, Intel Xeon).", "anneals by molecular dynamics, and relaxations with a learned potential, and not DFT, 12 runs (159 to 173 atoms): 55 to 114 s each on one shared H100.", "r²SCAN+rVV10 single point, with a search for lower electronic states, 18 runs (122 to 173 atoms): 414 to 2,602 s each on 16 vCPUs (AMD EPYC, Intel Xeon).", "r²SCAN+rVV10 search for a saddle in the DFT code, with the learned potential PET-MAD choosing the steps, 9 runs (159 to 173 atoms): 155 to 1,261 s each on 16 vCPUs (AMD EPYC, Intel Xeon).", "r²SCAN+rVV10 relaxation of a molecule in the DFT code, with the learned potential PET-MAD choosing the steps (10 atoms): 28 s on 8 vCPUs (AMD EPYC).", "r²SCAN+rVV10 single point of a molecule in the DFT code, with a search for lower electronic states (10 atoms): 24 s on 8 vCPUs (AMD EPYC).", "rev-vdW-DF2 single point, with a search for lower electronic states, 18 runs (122 to 173 atoms): 245 to 813 s each on 16 vCPUs (AMD EPYC, Intel Xeon).", "optB88-vdW single point, with a search for lower electronic states, 18 runs (122 to 173 atoms): 253 to 836 s each on 16 vCPUs (AMD EPYC, Intel Xeon).", "rev-vdW-DF2 single point of a molecule in the DFT code, with a search for lower electronic states (37 atoms): 23 s on 16 vCPUs (AMD EPYC).", "optB88-vdW single point of a molecule in the DFT code, with a search for lower electronic states (37 atoms): 24 s on 16 vCPUs (AMD EPYC).", "rev-vdW-DF2 single point of a molecule in the DFT code, with a search for lower electronic states (10 atoms): 25 s on 8 vCPUs (Intel Xeon).", "optB88-vdW single point of a molecule in the DFT code, with a search for lower electronic states (10 atoms): 25 s on 8 vCPUs (Intel Xeon).", "r²SCAN+rVV10 held relaxation, with the learned potential PET-MAD choosing the steps, 2 runs (159 atoms): 155 to 1,138 s each on 16 vCPUs (AMD EPYC, Intel Xeon)."]}